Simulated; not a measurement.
{"formula": "Ag3PO4", "space_group": "I-42m", "property": "surface energy and band edges", "of": {"face": "(1 1 2)", "terminations": ["O, with Ag3P at 1.55 Å beneath it as cut", "3 O, with Ag3P at 0.51 Å beneath it as cut"]}, "method": {"name": "r²SCAN on a slab, with HSE06 for the band edges that are marked so", "program": "dft", "known_error": "In our tests on ten faces, ionisation energies were on average 0.4 eV off in HSE06 and 0.8 in r²SCAN, and up to 1.1 and 1.7 too low (MgO), and seven faces' affinities 0.3 and 0.4 eV off on average, and up to 0.9 and 1.2; the surface energy is untested."}, "notes": ["The cut breaks 14.7 Ag–O (2.34 to 2.36 Å) bonds per nm², for the two new faces together.", "The slab's two sides differ, so its energy and stress are their means, and any pair of numbers is in the order of the terminations.", "The slab is bare and stoichiometric. A learned potential (PET-OMat) chose its cut and starting positions, from which r²SCAN relaxed it, with its middle held. A reconstruction may have been missed.", "The remaining notes are on the crystal's structure and ground state.", "r²SCAN puts Cu's and Ag's filled d levels too high, so such a compound's gap is typically 0.8 to 1.5 eV too narrow, and can close."], "caution": "Some of these results are doubtful; see the notes after them.", "structure": {"cell": {"a": 4.874, "c": 9.634}, "sites": [["Ag", "2a", 0, 0, 0], ["Ag", "4d", 0, 0.5, 0.25], ["P", "2b", 0, 0, 0.5], ["O", "8i", 0.1831, 0.1831, 0.4074]], "relaxed_in": "r²SCAN", "starting_structure": "a calculated one from the Open Quantum Materials Database", "slab": {"atoms": 48, "thickness_A": 16.8, "surface_cell": {"a": 5.92, "b": 6.89, "gamma": 90.0}}}, "values": {"mean_surface_energy_J_per_m2": 0.43, "ionisation_energy_eV": [6.44, 6.12], "electron_affinity_eV": [5.98, 5.66], "ionisation_energy_hse06_eV": [7.3, 6.93], "electron_affinity_hse06_eV": [5.63, 5.26], "mean_tensile_surface_stress_averaged_over_directions_N_per_m": 1.1, "outer_atoms_move_out_from_slab_middle_A": [{"O": -0.76}, {"O": -0.03}]}, "ground_state": {"method": "r²SCAN", "program": "dft", "energy_above_hull_meV_per_atom": 35, "magnetic_order": "none"}, "notes_on_the_results": {"notes": ["Relaxing forms new P–O bonds of 1.52 Å.", "It moves O atoms by up to 3.0 Å, so the values are of a face that has rearranged, and may no longer end as it was cut.", "The surface energy isn't converged with thickness: a thinner slab gives 0.52 J/m².", "Relaxed in a learned potential, the crystal itself gains a little by distorting, which may have lowered this surface energy by up to 0.03 J/m².", "The surface stress isn't converged with thickness: a thinner slab gives 0.6 N/m.", "The remaining notes are on the crystal's structure and ground state.", "The crystal lies 35 meV per atom above another structure of this formula, one built by analogy with a form of Ag₃VO₄, in space group C2/c.", "Another structure of this formula, a measured one (COD 1007043) in space group P-43n, lies 23 meV per atom below the crystal."]}, "run_times": {"this_property": ["The learned potential PET-OMat, first guess at the structure, which DFT may not use (8 atoms): 13 s on 4 vCPUs (AMD EPYC).", "The learned potential PET-OMat, screening and relaxations of candidate slabs, 4 runs (at most 128 atoms): from 96 s (1 face) to 8.3 min (12 faces) on 16 vCPUs (Intel Xeon), summing to 15 min.", "r²SCAN single point, 13 runs: from 37 s (32 atoms, 25 k-points, cell with vacuum) to 7.9 min (72 atoms, 50 k-points, cell with vacuum) on 16 vCPUs (Intel Xeon), summing to 28 min.", "r²SCAN single point, 7 runs: from 12 s (8 atoms, 250 k-points) to 53 s (24 atoms, 25 k-points, cell with vacuum) on 4 vCPUs (Intel Xeon), summing to 3.6 min.", "r²SCAN relaxation in a fixed cell, 8 runs (cell with vacuum): from 24 s (24 atoms, 16 k-points, 6 steps) to 3.8 min (80 atoms, 12 k-points, 8 steps) on 16 vCPUs (Intel Xeon), summing to 16 min.", "r²SCAN single point with band energies, 4 runs (cell with vacuum): from 72 s (48 atoms, 25 k-points, bands at 22 k-points) to 4.3 min (80 atoms, 18 k-points, bands at 18 k-points) on 16 vCPUs (Intel Xeon), summing to 11 min.", "r²SCAN single point with band energies (8 atoms, 147 k-points, bands at 1 k-point): 6 s on 4 vCPUs (Intel Xeon).", "HSE06 single point with band energies (8 atoms, 147 k-points, bands at 3 k-points): 23 s on 16 vCPUs (Intel Xeon).", "HSE06 single point, 2 runs (9 k-points, cell with vacuum): 60 s (24 atoms) and 4.3 min (32 atoms) on 16 vCPUs (Intel Xeon).", "Together these used 20 vCPU-hours.", "These runs were for 5 cuts of its faces together."]}}